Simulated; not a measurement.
{"reaction": "Mg(NEtMe)2 + H2O → Mg(NEtMe)(OH) + HNEtMe", "what": "Exchange of NEtMe in bis(ethylmethylamido)magnesium with H2O, in the gas", "ligands": {"NEtMe": "ethylmethylamido", "OH": "hydroxo"}, "about": "Each species is calculated as one uncharged molecule in vacuum, in its lowest form found, whatever its form in a real solid, liquid or vapour. Molecules are chosen to fill series, and some have never been made.", "series": ["Exchange of NEtMe in M(NEtMe)2 with H2O, in the gas", "Exchange of X in MgX2 with H2O, in the gas"], "method": {"program": "The DFT code, in Gaussian basis sets, with all electrons and scalar relativity (X2C).", "structures": "Shapes, conformers and spins were searched with the learned potential OrbMol-v2. The lowest few of each spin were then relaxed in PBE0-D3(BJ), which also gave the harmonic vibrations. That used x2c-TZVPPall on C and H, and the energies' basis on other atoms.", "energies": "Single points on those structures, each with a search for lower electronic states, in x2c-TZVPPall (quadruple zeta from K on) with added diffuse functions, and with no counterpoise correction. Open shells are unrestricted, and so is a singlet where that lowers it. Each species has the spin that is lowest in ωB97M-V, which is the main method. ωB97M(2) is a double hybrid.", "CCSD(T)": "On restricted Hartree–Fock orbitals, in x2c-TZVPPall, plus MP2's change on going to x2c-QZVPPall with added diffuse functions. Hf to Hg instead have cc-pwCVTZ-PP and cc-pwCVQZ-PP, with core potentials. The valence is correlated, with any shells just under it, and the rest is frozen. It isn't extrapolated to a complete basis.", "thermal_terms": "An ideal gas at 1 bar, of rigid rotors with PBE0-D3(BJ)'s unscaled harmonic vibrations. The entropy of modes under about 100 cm⁻¹ is damped by Grimme's formula. Only one conformer counts, so entropies and free energies of floppy molecules are rough. All the methods share these terms, and the spin–orbit shift.", "charges_and_bond_orders": "Intrinsic charges and spin populations come from the DFT code's own form of intrinsic atomic orbitals, and bond orders are Wiberg–Mayer indices in similar orbitals.", "spin_orbit_coupling": "Only degenerate radicals' first-order lowering is counted, from their PBE0 orbitals, or for a free atom from the DFT code's built-in PBE atom."}, "check_against_measurements": "This reaction counts as unchecked, as the check had too few cases like it. On 30 measured exchange enthalpies (nearly all the mean, per ligand, of replacing all of a centre's halides, methyls or hydrides with HF or water), ωB97M-V is off by a mean of 5 kJ/mol (11%), and passes the marks that were set beforehand.", "check_of_the_search": "Of 139 random reactions that were searched again, with 2.5 times the effort and other random starts, 0 of 263 species and 2 of 32 saddles came out over 4 kJ/mol lower. The largest fall in a barrier was 41 kJ/mol (13%). The reaction enthalpies moved by a mean of 0.1 kJ/mol (0.04%). That leaves out 1 whose repeat hadn't ended.", "products_less_reactants": {"enthalpy_at_298_K_kJ_per_mol": {"ωB97M-V": -62.1, "PBE0-D3(BJ)": -56.0, "r²SCAN-D4": -60.7, "ωB97M(2)": -61.0, "CCSD(T)": -59.8}, "agreement": "The 5 values agree on its sign. They span 6 kJ/mol, or 10% of ωB97M-V's.", "its_parts_kJ_per_mol": {"ωB97M-V electronic energy": -66.1, "spin–orbit shift": 0.0, "PBE0-D3(BJ) zero-point energy": 6.7, "heating to 298 K": -2.6}, "PBE0-D3(BJ)_entropy_at_298_K_J_per_mol_K": 48, "ωB97M-V_Gibbs_energy_at_1_bar_kJ_per_mol": {"298 K": -76, "500 K": -87, "700 K": -98}, "D3(BJ)_dispersion's_part_of_PBE0's_value_kJ_per_mol": 8.0}, "barrier": {"path": "One step, in the reactant's spin, in which one molecule of the co-reactant binds to the centre, and passes a hydrogen to the leaving ligand's donor atom. No other mechanism was searched, and one may be faster. Any complex of the two reactants isn't calculated here. Where a Lewis acid meets a base such as NH3 or H2O, the barrier from their complex can be higher by 100 kJ/mol or more.", "no_result": "In 32 tries the learned potential OrbMol-v2 found no saddle point that joins these reactants and products. That doesn't show that there is none."}, "species": [{"species": "Mg(NEtMe)2", "name": "bis(ethylmethylamido)magnesium", "formula": "C6H16MgN2", "spin": "singlet", "starts_relaxed": {"by the learned potential": 32, "by DFT, until clearly higher": 3}, "in_PBE0-D3(BJ)": {"bonds_to_the_centre": [{"ligand": "NEtMe", "count": 2, "distances_Å": {"Mg–N": 1.904}, "bond_order": 0.38, "relaxed_force_constant_N_per_m": 254, "ligand's_intrinsic_charge_e": -0.8}], "angles_degrees": {"N–Mg–N": [180]}, "centre's_charge_e": {"intrinsic": 1.59, "Bader": 1.68}, "dipole_moment_D": 0.04, "highest_filled_level_eV": -5.18, "orbital_gap_eV": 4.69, "zero_point_energy_kJ_per_mol": 571.7, "entropy_at_298_K_J_per_mol_K": 471, "strongest_harmonic_infrared_bands_[cm⁻¹,km/mol]": [[1225, 187], [1253, 143], [2919, 386], [2931, 439], [2954, 114]], "atoms_Å": "Mg 0.000 0.000 0.000; C 1.951 1.208 1.603; C 0.665 1.926 1.967; N -0.436 1.405 1.210; C -1.674 2.056 1.523; H 2.187 1.339 0.538; H 1.877 0.134 1.823; H 2.812 1.579 2.159; H 0.803 3.009 1.792; H 0.497 1.823 3.055; H -1.953 1.948 2.585; H -1.645 3.140 1.317; H -2.497 1.643 0.933; C -1.919 -1.098 -1.712; C -0.651 -1.870 -2.024; N 0.435 -1.406 -1.210; C 1.655 -2.111 -1.471; H -1.787 -0.025 -1.912; H -2.769 -1.422 -2.314; H -2.213 -1.232 -0.661; H -0.845 -2.947 -1.870; H -0.428 -1.762 -3.101; H 2.468 -1.739 -0.840; H 1.569 -3.194 -1.280; H 1.989 -2.006 -2.518"}}, {"species": "H2O", "name": "water", "formula": "H2O", "smiles": "O", "spin": "singlet"}, {"species": "Mg(NEtMe)(OH)", "name": "(ethylmethylamido)(hydroxo)magnesium", "formula": "C3H9MgNO", "spin": "singlet", "starts_relaxed": {"by the learned potential": 32, "by DFT, until clearly higher": 1}, "in_PBE0-D3(BJ)": {"bonds_to_the_centre": [{"ligand": "NEtMe", "count": 1, "distances_Å": {"Mg–N": 1.899}, "bond_order": 0.39, "relaxed_force_constant_N_per_m": 260, "ligand's_intrinsic_charge_e": -0.8}, {"ligand": "OH", "count": 1, "distances_Å": {"Mg–O": 1.779}, "bond_order": 0.33, "relaxed_force_constant_N_per_m": 189, "ligand's_intrinsic_charge_e": -0.87}], "angles_degrees": {"N–Mg–O": [178]}, "centre's_charge_e": {"intrinsic": 1.67, "Bader": 1.72}, "dipole_moment_D": 0.44, "highest_filled_level_eV": -5.43, "orbital_gap_eV": 4.61, "zero_point_energy_kJ_per_mol": 317.3, "entropy_at_298_K_J_per_mol_K": 399, "strongest_harmonic_infrared_bands_[cm⁻¹,km/mol]": [[188, 151], [807, 106], [1224, 99], [2926, 167], [2938, 189]], "atoms_Å": "Mg 0.000 0.000 0.000; C -1.047 -2.570 0.020; C -1.048 -2.180 -1.446; N -0.524 -0.853 -1.613; C -0.507 -0.441 -2.987; H -0.027 -2.564 0.430; H -1.675 -1.888 0.611; H -1.440 -3.573 0.189; H -2.080 -2.259 -1.833; H -0.461 -2.924 -2.012; H -0.103 0.569 -3.092; H -1.514 -0.433 -3.437; H 0.111 -1.102 -3.618; O 0.461 0.835 1.501; H 0.964 1.494 1.960"}}, {"species": "HNEtMe", "name": "ethylmethylamine", "formula": "C3H9N", "smiles": "CCNC", "spin": "singlet"}], "run_times": ["search over shapes, conformers and spins, with the learned potential OrbMol-v2, 4 runs (3 to 25 atoms): 13 to 127 s each on 4 vCPUs (AMD EPYC).", "PBE0-D3(BJ) relaxations and vibrations, in the DFT code (25 atoms): 263 s on 8 vCPUs (AMD EPYC).", "single points in four functionals, with PBE0's charges and bond orders, in the DFT code (25 atoms): 102 s on 8 vCPUs (AMD EPYC).", "PBE0-D3(BJ) relaxations and vibrations, in the DFT code, 3 runs (3 to 15 atoms): 7 to 101 s each on 4 vCPUs (AMD EPYC).", "single points in four functionals, with PBE0's charges and bond orders, in the DFT code, 3 runs (3 to 15 atoms): 13 to 99 s each on 4 vCPUs (AMD EPYC).", "CCSD(T) in a triple-zeta basis, and MP2 in a quadruple-zeta one, in the DFT code (25 atoms): 836 s on 32 vCPUs (Intel Xeon).", "CCSD(T) in a triple-zeta basis, and MP2 in a quadruple-zeta one, in the DFT code (3 atoms): 3 s on 4 vCPUs (AMD EPYC).", "CCSD(T) in a triple-zeta basis, and MP2 in a quadruple-zeta one, in the DFT code (15 atoms): 66 s on 16 vCPUs (AMD EPYC).", "CCSD(T) in a triple-zeta basis, and MP2 in a quadruple-zeta one, in the DFT code (13 atoms): 26 s on 8 vCPUs (AMD EPYC).", "search for the saddle point, with the learned potential OrbMol-v2 (28 atoms): 1,290 s on 4 vCPUs (AMD EPYC)."]}